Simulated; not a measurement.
{"formula": "La3Zn4In7", "space_group": "C2/m", "property": "plasma frequency and Fermi velocity", "method": {"name": "r²SCAN", "program": "The DFT code and BoltzTraP2 26.3.1", "known_error": "In our tests on 28 metals, its plasma frequencies missed the measured ones by 13% in the median and were mostly too high, most of all in the magnets Fe and FeSn, at 1.7 and 2.6 times the measured."}, "notes": ["BoltzTraP2 interpolated the bands from 3711 irreducible k-points. The sums over the Fermi surface are at 300 K, without spin–orbit coupling. The plasma frequency is Drude's, unscreened. All electrons are taken to have one mean free path λ, which isn't calculated. Correlations that make electrons heavier are left out."], "values": {"plasma_frequency_eV": 3.73, "rms_fermi_velocity_1e5_m_per_s": 5.69, "resistivity_times_mean_free_path_1e-16_ohm_m2": 21.4, "lowest_plasma_frequency_eV": 3.25, "highest_plasma_frequency_eV": 4.09, "resistivity_times_mean_free_path_along_best_axis_1e-16_ohm_m2": 18.2, "resistivity_times_mean_free_path_along_worst_axis_1e-16_ohm_m2": 26.6}, "structure": {"cell": {"a": 17.277, "b": 4.597, "c": 10.566, "beta": 127.11}, "sites": [["La", "2a", 0, 0, 0], ["La", "4i", 0.3159, 0, 0.3292], ["Zn", "4i", 0.1392, 0, 0.4143], ["Zn", "4i", 0.3404, 0, 0.9525], ["In", "2c", 0, 0, 0.5], ["In", "4i", 0.1625, 0, 0.9016], ["In", "4i", 0.3338, 0, 0.697], ["In", "4i", 0.4896, 0, 0.2724]], "relaxed_in": "r²SCAN", "starting_structure": "a calculated one from the Alexandria database"}, "ground_state": {"method": "r²SCAN", "program": "dft", "energy_above_hull_meV_per_atom": 43, "magnetic_order": "none"}, "notes_on_the_results": {"notes": ["The plasma frequency is 4.09 eV along b, 3.78 normal to the bc plane and 3.25 along c, with a root mean square of 3.73. On their own k-mesh, these sums have 0.39 states per eV and atom at the Fermi level.", "The resistivity times λ is 18.2 × 10⁻¹⁶ Ω m² along b, 21.2 at 10° from the normal to the bc plane and 26.6 at 10° from c, with a harmonic mean of 21.4."]}, "run_times": {"this_property": ["r²SCAN single point with band energies, 10 runs (14 atoms, 135 k-points): from 9 s (bands at 72 k-points) to 1.7 min (bands at 1,855 k-points) on 16 vCPUs, summing to 8.6 min.", "BoltzTraP2, band interpolation and Boltzmann transport, 4 runs (14 atoms, 6 bands): from 3 s (72 irreducible k-points) to 9 s (1,256 irreducible k-points) on 4 vCPUs (AMD EPYC), summing to 21 s.", "BoltzTraP2, band interpolation and Boltzmann transport (14 atoms, 6 bands, 3,711 irreducible k-points): 39 s on 32 vCPUs (AMD EPYC).", "Together these used 2.7 vCPU-hours."]}}